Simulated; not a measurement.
{"formula": "MgHg3Te4", "space_group": "P-43m", "property": "point defect", "of": {"defect": "Hg on Mg's site"}, "method": {"name": "DD-RSH-CAM supercell at one k-point, with the atoms held where r²SCAN+rVV10 left them after a search in PBEsol, and corrected for its size", "program": "VASP 6.6.1, with our DFT code for the band gap and the permittivities, and pydefect 0.10.1 for the correction", "known_error": "This sort of defect wasn't checked systematically, but donors' levels deeper than 0.1 eV were 0.4 eV from measured ones on average, and anion vacancies' 0.2 eV."}, "notes": ["Those differ slightly, which adds to the error of any difference between the runs, and can by itself fail a check.", "Charges from +2 to −2 were calculated, in a supercell of 48 atoms whose images lie 11.3 Å apart. There, at one mean-value k-point, away from Γ, VASP relaxed 16 defect structures with PBEsol, and then, with r²SCAN+rVV10, the best at each charge that the defect held. A relaxation stops, often at its first step in the second functional, once it is predicted to gain under 4 meV more in the first or 8 meV in the second, and that gain is counted. One that runs out of steps may have up to 50 meV left. The size correction (after Kumagai and Oba) uses a static permittivity of 16.8, from our DFT code's perturbation theory with r²SCAN. That functional gives this crystal a direct gap of only 0.40 eV, so the permittivity is a rough one, from a coarse k-mesh that avoids the points of high symmetry.", "An electron that might trap itself beside it wasn't sought. Only the nearest neighbours are listed, so longer bonds may be left out.", "The remaining notes are on the crystal's structure and ground state.", "The ground state's two gaps alone don't show whether spin–orbit coupling has inverted the bands.", "With spin–orbit coupling a gap in r²SCAN+rVV10 is usually too narrow, unless the bands are inverted, so it needn't be nearer the real one than the gap without."], "caution": "Some of these results are doubtful; see the notes after them.", "structure": {"cell": {"a": 6.504}, "sites": [["Mg", "1a", 0, 0, 0], ["Hg", "3c", 0, 0.5, 0.5], ["Te", "4e", 0.2473, 0.2473, 0.2473]], "relaxed_in": "r²SCAN+rVV10", "starting_structure": "a calculated one, made by putting other elements into a structure from the Materials Project or the Crystallography Open Database and relaxing it with the learned potential PET-OMat"}, "values": {"host_band_gap_eV": 1.01, "stable_charges": [0], "transition_levels": []}, "ground_state": {"method": "r²SCAN+rVV10", "program": "our DFT code", "energy_above_hull_meV_per_atom": 13, "magnetic_order": "none"}, "notes_on_the_results": {"notes": ["VASP then ran DD-RSH-CAM on two of the defect's structures and on the perfect cell, with the atoms held. Those are the states that were stable in r²SCAN or might become so, and the hybrid hasn't tested any other charge. The valence-band top is the perfect cell's highest level, moved by r²SCAN's step from its k-point to the true top, and the gap of 1.0 eV is DD-RSH-CAM's by our DFT code. These values leave out spin–orbit coupling, which narrows the ground state's gap by 0.24 eV. DD-RSH-CAM's share of exact exchange falls from 100% at short range to 9% at long range, which is the inverse of the crystal's electronic permittivity, and is half way between at 0.4 Å.", "The defect is neutral at every Fermi level, with no level found in the gap. No positive state was found to be stable in the gap (though the crossing (+2/0) lies only 0.24 eV inside the valence band). No negative state was found to be stable in the gap.", "Counting from the valence-band top, the study from r²SCAN+rVV10's energies, in HSE06's gap of 0.8 eV, has no level in the gap.", "At a charge of 0, it has 4 Te at 2.83 Å, where Mg had 4 Te at 2.79 Å.", "Another form of this crystal is 1 meV per atom lower, so this one may be unstable to a distortion that this supercell can't hold.", "The remaining notes are on the crystal's structure and ground state.", "In r²SCAN+rVV10, a gap as narrow as this crystal's is often half the real one, or less."]}, "run_times": {"this_property": ["Our DFT code, r²SCAN DFPT permittivity and Born charges with their ground state (8 atoms, 128 k-points, further k-points of its own for the field's response): 3.0 min on 4 vCPUs (Intel Xeon Platinum 8488C).", "Our DFT code, RPA@r²SCAN dielectric matrix at one q-point with its ground state (8 atoms, 4 k-points, 1,148 empty bands, 150 eV screening cutoff): 23 s on 16 vCPUs (AMD EPYC).", "Our DFT code, DD-RSH-CAM single point (8 atoms, 54 k-points): 50 s on 16 vCPUs (AMD EPYC).", "Our DFT code, DD-RSH-CAM's screened stand-in single point with band energies (8 atoms, 54 k-points, bands at 1 k-point): 62 s on 16 vCPUs (AMD EPYC).", "Our DFT code, r²SCAN single point, 2 runs (8 atoms): 5 s (32 k-points) and 10 s (128 k-points) on 4 vCPUs (Intel Xeon 6975P-C).", "Our DFT code, r²SCAN single point with band energies, 3 runs (8 atoms, 5×5×5 k-mesh): from 7 s (bands at 4 k-points) to 26 s (bands at 36 k-points) on 4 vCPUs, summing to 45 s.", "Our DFT code, HSE06 single point with band energies (8 atoms, 54 k-points, bands at 1 k-point): 41 s on 16 vCPUs (AMD EPYC).", "Our DFT code, r²SCAN DFPT permittivity and Born charges with their ground state (8 atoms, 32 k-points): 5.0 min on 4 vCPUs (Intel Xeon 6975P-C).", "Our DFT code, r²SCAN DFPT Γ-point phonons with their ground state (8 atoms, 32 k-points): 13 min on 4 vCPUs (Intel Xeon 6975P-C).", "pydefect, finite-size charge corrections, 14 runs: 2 to 3 s each on 4 vCPUs (AMD EPYC), summing to 33 s.", "Its runs, timed or not, include those on the perfect crystal, and the semilocal search for the defect's structures."]}}